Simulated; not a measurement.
{"formula": "C18H15AgN4O4", "space_group": "P-1", "property": "Bader charges", "method": {"name": "r²SCAN+rVV10, with Bader's analysis of the density", "program": "our DFT code", "known_error": "In our tests on over 100 crystals, our DFT code's and VASP's mean charges of an element differed by 0.01 e in the median, and by about 0.3 e at most, in perchlorates, where our DFT code's match a calculation with all the electrons."}, "notes": ["Sites are numbered by element in the order of the structure's list, and are given only where an element's atoms differ by 0.05 e or more.", "A Bader charge is not an oxidation state: in a salt it's usually smaller, and in an alloy it also counts how the atoms share the space.", "Our own script averages the atoms' charges, and gives any maximum of the density on a bond between two like atoms of a non-metal or metalloid to those atoms.", "The remaining notes are on the crystal's structure and ground state.", "r²SCAN+rVV10 puts Cu's and Ag's filled d levels too high, so such a compound's gap is typically 0.6 to 1.1 eV too narrow, and can close."], "structure": {"cell": {"a": 6.231, "b": 7.929, "c": 8.478, "alpha": 75.49, "beta": 82.1, "gamma": 90.38}, "sites": [["Ag", "1a", 0, 0, 0], ["C", "2i", 0.1584, 0.2018, 0.272], ["C", "2i", 0.2019, 0.2992, 0.1093], ["C", "2i", 0.2282, 0.4146, 0.6608], ["C", "2i", 0.3114, 0.7256, 0.1601], ["C", "2i", 0.3057, 0.0826, 0.3422], ["C", "2i", 0.3992, 0.2745, 0.0209], ["C", "2i", 0.4068, 0.4802, 0.7401], ["C", "2i", 0.4514, 0.843, 0.9084], ["C", "2i", 0.4975, 0.9418, 0.7461], ["O", "2i", 0.156, 0.5406, 0.5551], ["O", "2i", 0.1654, 0.261, 0.6978], ["N", "2i", 0.2712, 0.8386, 0.0252], ["N", "2i", 0.4938, 0.3469, 0.8609], ["H", "1g", 0, 0.5, 0.5], ["H", "2i", 0.0082, 0.219, 0.3462], ["H", "2i", 0.0863, 0.3886, 0.0542], ["H", "2i", 0.2048, 0.6939, 0.2759], ["H", "2i", 0.2626, 0.007, 0.4683], ["H", "2i", 0.342, 0.582, 0.7972], ["H", "2i", 0.3849, 0.0368, 0.695], ["H", "2i", 0.4607, 0.4576, 0.3552]], "relaxed_in": "r²SCAN+rVV10", "starting_structure": "a measured one from the Crystallography Open Database"}, "values": {"mean_charges_e": {"Ag": 0.62, "C": 0.43, "O": -1.26, "N": -1.32, "H": 0.13}, "charges_of_unlike_sites_e": {"C1": -0.03, "C2": -0.02, "C3": 1.75, "C4": 1.09, "C5": -0.03, "C6": 0.37, "C7": 0.35, "C8": 0.41, "C9": -0.03, "N1": -1.28, "N2": -1.35, "H1": 0.65, "H2": 0.08, "H3": 0.04, "H4": 0.18, "H5": 0.06, "H6": 0.08, "H7": 0.11, "H8": 0.1}, "mean_basin_volumes_Å3": {"Ag": 22.2, "C": 9.3, "O": 17.5, "N": 12.0, "H": 5.9}}, "ground_state": {"method": "r²SCAN+rVV10", "program": "our DFT code", "energy_above_hull_meV_per_atom": 202, "magnetic_order": "none"}, "notes_on_the_results": {"notes": ["The remaining notes are on the crystal's structure and ground state.", "Its volume ends 6% smaller than in the measured structure from which it began. The calculation leaves out thermal and zero-point expansion."]}, "run_times": {"this_property": ["Our DFT code, r²SCAN+rVV10 single point with Bader charges (42 atoms, 96 k-points): 30 s on 16 vCPUs (AMD EPYC)."]}}